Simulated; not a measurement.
{"formula": "AgIBr4", "space_group": "C2/c", "property": "effective masses", "method": {"name": "r²SCAN+rVV10 without spin–orbit coupling or phonons, as the bare bands' conductivity masses, averaged over each edge's carriers at 300 K", "program": "The DFT code and BoltzTraP2 26.3.1", "known_error": "We have no test on bands as narrow as its holes', whose masses depend strongly on the functional, and whose real carriers often hop as small polarons, while in our tests the electrons' masses of 12 semiconductors were 8% off HSE06's."}, "notes": ["A carrier's mass is the harmonic mean over directions.", "The distance to the next band is the least at one k-point, among the states within 0.1 eV of the edge.", "Spin–orbit coupling on its heavy atoms can change the masses markedly.", "Coordinates of k are in the reciprocal axes of the conventional cell.", "The remaining notes are on the crystal's structure and ground state.", "r²SCAN+rVV10 puts Cu's and Ag's filled d levels too high, so such a compound's gap is typically 1 to 2 eV too narrow, and can close."], "values": {"electron_mass_mₑ": 1.2, "electron_masses_by_direction_mₑ": {"at 8° from the normal to the bc plane": 0.7, "at 8° from c": 0.96, "along b": 11}, "electron_mass_within_layers_mₑ": 0.81, "electron_density_of_states_mass_mₑ": 4.0, "effective_density_of_conduction_states_at_300_K_per_cm3": 2e+20, "conduction_bottom_at": "near k = (0.08, 0, 0.5)", "distance_to_the_next_conduction_band_eV": 0.0, "hole_mass_mₑ": 5.6, "hole_masses_by_direction_mₑ": {"at 6° from the normal to the ab plane": 4.7, "at 6° from a": 5.3, "along b": 7.6}, "hole_mass_within_layers_mₑ": 5.0, "hole_density_of_states_mass_mₑ": 13, "effective_density_of_valence_states_at_300_K_per_cm3": 1.1e+21, "valence_top_at": "zone-boundary point k = (0.5, 0.5, 0.5)", "distance_to_the_next_valence_band_eV": 0.0}, "structure": {"cell": {"a": 7.306, "b": 14.763, "c": 7.266, "beta": 88.84}, "sites": [["Ag", "4e", 0, 0.253, 0.25], ["I", "4e", 0, 0.8749, 0.25], ["Br", "8f", 0.1929, 0.125, 0.0639], ["Br", "8f", 0.1827, 0.3757, 0.4501]], "relaxed_in": "r²SCAN+rVV10", "starting_structure": "a calculated one from the Alexandria database"}, "ground_state": {"method": "r²SCAN+rVV10", "program": "dft", "energy_above_hull_meV_per_atom": 20, "magnetic_order": "none"}, "notes_on_the_results": {"notes": ["The remaining notes are on the crystal's structure and ground state.", "Another structure of this formula, one built by analogy with a form of AgAuCl₄, in space group C2/c too but with its atoms arranged differently, lies 14 meV per atom below the crystal."]}, "run_times": {"this_property": ["r²SCAN+rVV10 single point with band energies, 6 runs (12 atoms, 32 k-points): from 6 s (bands at 44 k-points) to 29 s (bands at 276 k-points) on 16 vCPUs, summing to 1.8 min.", "r²SCAN+rVV10 single point with band energies (12 atoms, 32 k-points, bands at 2 k-points): 16 s on 4 vCPUs (Intel Xeon).", "BoltzTraP2, band interpolation and Boltzmann transport (12 atoms, 10 bands, 799 irreducible k-points): 29 s on 4 vCPUs (AMD EPYC).", "Together these used 32 vCPU-minutes."]}}